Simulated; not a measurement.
{"material": "Pmmn Ag₃Sn(001) on P6₃/mmc Sm(0001)", "family": "joints between two conductors", "design": {"substrate": "Sm", "film": "Ag3Sn", "fit": 1}, "method": "One abrupt interface between two stoichiometric slabs in vacuum, at 0 K, with the film strained to the substrate. Indices are on the axes of each space group's standard setting. Each crystal was relaxed beforehand in r²SCAN+rVV10 in VASP. The learned potential PET-MAD ranked its faces and endings, and with D3 chose the arrangement, and but for magnetic metals and some other magnets set the film's thinning and inner displacements and each slab's far face, which DFT holds as they are. r²SCAN+rVV10 in our DFT code (PAW, 480 eV, dipole correction) relaxed up to 6 Å on each side of the interface, and the same atoms of each slab alone, for up to three pairs of endings. The values are those of the pair with the highest work of separation less the cost of its two cuts, which is the potential's less what the bare slabs gain in DFT.", "check_against_measurements": {"summary": "The works were compared with published values for 30 pairs. The 6 pairs of solid elements, whose values rest on estimated surface energies, were 0.27 J/m² off (root mean square), but the 24 of a metal on a carbide, nitride or boride, mostly measured as liquid drops and then raised by 28% (the median by which the solid metals' calculated surface energies exceed their liquids' measured surface tensions), were 1.3 J/m² too high on average, and their differences hardly beat predicting none (1.15 against 1.26 J/m²). The work functions of 41 faces, nearly all of elements, were 0.31 eV off, and 0.11 eV too low on average. Works between other compounds, and the distance, are unchecked. About a fifth of the library was added after this comparison: most of its magnets, ordered alloys and semimetals, every crystal of over 24 atoms, and those with Pr, Nd or a noble gas.", "properties": {"work of separation": {"bar": "missed, with an error in a change of 1.18 J/m², against a bar of 0.45 and 1.44 for predicting no change", "least_change_taken_as_resolved": "1.45 J/m²"}, "contact potential": {"bar": "missed, with an error in a change of 0.41 eV, against a bar of 0.30 and 0.82 for predicting no change", "least_change_taken_as_resolved": "0.45 eV"}}}, "known_limit": "Where our DFT code holds a lanthanide's 4f shell in the core, it uses pslibrary's PAW files with an added f projector. That projector was set by agreement with VASP, so a repeat in VASP isn't wholly independent.", "warnings": ["The 4f electrons of Sm are held in the core, as for a trivalent atom, by pslibrary's PAW files with an added f projector that was set by agreement with VASP.", "Nothing tests how far the two crystals would react in time, or whether this interface could be grown. Other faces, endings or oxygen contents can give very different values."], "substrate": {"formula": "Sm", "space_group": "P6_3/mmc", "lattice_lengths_A": [3.631, 3.631, 11.685], "face": "(0001)", "cells_in_the_ending": 1, "outer_planes_before_relaxing": "Sm, Sm at 2.9 Å", "bare_work_function_eV": 3.37}, "film": {"formula": "Ag3Sn", "space_group": "Pmmn", "lattice_lengths_A": [4.764, 6.022, 5.165], "face": "(001)", "cells_in_the_ending": 1, "outer_planes_before_relaxing": "AgSn, Ag₂ at 0.9 Å, Ag₂ at 2.6 Å", "on_the_relaxed_bare_face": "each element's outermost atom lies at a depth of 0.0 Å for Sn and 0.3 Å for Ag", "note": "The lattice lengths are the unstrained crystal's, and the bare levels the strained film's.", "bare_work_function_eV": 4.36}, "fit": "3 cells of Ag₃Sn(001) on 8 of Sm(0001), with [010] along [1-100], in 91.4 Å² and 104 atoms; the film is strained by +4.5% and +1.6% in the plane and −3.8% along its normal", "values": {"work_of_separation_J_per_m2": 2.38, "shortest_distance_across_A": 3.05, "contact_potential_eV": 1.0}, "standard_errors": {}, "definitions": {"work_of_separation_J_per_m2": "The energy to part the interface into two relaxed slabs, with the film still strained.", "shortest_distance_across_A": "The shortest distance between an atom of the substrate and one of the film.", "contact_potential_eV": "The film's work function less the substrate's, on the bare faces that join."}, "search": ["the learned potential PET-MAD, with D3's dispersion, relaxed 32 placings, and has a work of separation of 2.50 J/m² for this one", "Sm ends, before relaxing and in one cell of its face, in Sm, Sm at 2.9 Å", "Ag₃Sn ends, before relaxing and in one cell of its face, in AgSn, Ag₂ at 0.9 Å, Ag₂ at 2.6 Å", "the potential has no spin, and was given Y in place of Sm"], "other_endings": [], "bonding": "shortest distance across 3.05 Å (Ag–Sm, the film's atom first); contacts within 1.17 times their covalent radii and 0.7 Å of both atoms' shortest: Ag–Sm 17.5 per nm² at 3.05–3.66 Å, Sn–Sm 9.9 per nm² at 3.11–3.57 Å", "structure": {"cell_A": [[0.0, 6.29, 0.0], [-14.525, 0.0, 0.0], [0.0, 0.0, 38.4]], "symbols": "Sm Sm Sm Sm Sm Sm Sm Sm Sm Sm Sm Sm Sm Sm Sm Sm Sm Sm Sm Sm Sm Sm Sm Sm Sm Sm Sm Sm Sm Sm Sm Sm Sn Ag Ag Ag Ag Ag Ag Sn Sn Ag Ag Ag Ag Ag Ag Sn Sn Ag Ag Ag Ag Ag Ag Sn Sn Ag Ag Ag Ag Ag Ag Sn Sn Ag Ag Ag Ag Ag Ag Sn Sn Ag Ag Ag Ag Ag Ag Sn Sn Ag Ag Ag Ag Ag Ag Sn Sn Ag Ag Ag Ag Ag Ag Sn Sn Ag Ag Ag Ag Ag Ag Sn", "substrate_atoms": 32, "positions_from_the_learned_potential_A": [[-10.89, 2.09, 7.16], [-10.89, 0.0, 9.94], [-9.06, 1.1, 12.85], [-10.9, 0.09, 15.58], [-12.71, 5.23, 7.16], [-12.7, 3.15, 9.94], [-10.9, 4.19, 12.9], [-12.73, 3.16, 15.82], [-7.26, 2.09, 7.16], [-7.26, 0.0, 9.94], [-5.42, 1.02, 12.88], [-7.3, 0.04, 15.66], [-9.08, 5.23, 7.16], [-9.07, 3.15, 9.94], [-7.3, 4.19, 12.87], [-9.07, 3.18, 15.83], [-3.63, 2.09, 7.16], [-3.63, 0.0, 9.94], [-1.86, 1.01, 12.88], [-3.65, 6.24, 15.95], [-5.45, 5.23, 7.16], [-5.44, 3.15, 9.94], [-3.63, 4.22, 12.87], [-5.43, 3.13, 15.6], [-14.52, 2.09, 7.16], [-14.52, 0.0, 9.94], [-12.73, 1.09, 12.85], [-14.5, 0.01, 15.67], [-1.81, 5.23, 7.16], [-1.81, 3.15, 9.94], [-14.5, 4.19, 12.87], [-1.84, 3.13, 15.59], [-8.52, 1.63, 31.24], [-8.52, 4.77, 31.0], [-6.09, 3.14, 30.47], [-6.09, 0.11, 30.47], [-8.51, 3.14, 28.7], [-8.52, 0.11, 28.7], [-6.1, 1.63, 27.98], [-6.1, 4.77, 28.01], [-8.52, 1.63, 26.21], [-8.52, 4.77, 26.23], [-6.1, 3.2, 25.45], [-6.1, 0.06, 25.45], [-8.52, 3.2, 23.77], [-8.52, 0.05, 23.77], [-6.1, 1.63, 22.99], [-6.1, 4.77, 23.01], [-8.52, 1.57, 21.22], [-8.52, 4.77, 21.22], [-6.05, 3.19, 20.49], [-6.13, 0.04, 20.54], [-8.4, 3.1, 18.81], [-8.61, 0.08, 18.52], [-6.08, 1.55, 18.05], [-6.04, 4.83, 18.14], [-13.36, 1.63, 31.24], [-13.36, 4.77, 31.0], [-10.93, 3.14, 30.47], [-10.94, 0.11, 30.47], [-13.36, 3.14, 28.7], [-13.36, 0.11, 28.7], [-10.94, 1.63, 27.98], [-10.94, 4.77, 28.01], [-13.36, 1.63, 26.21], [-13.36, 4.77, 26.23], [-10.94, 3.2, 25.45], [-10.94, 0.06, 25.45], [-13.36, 3.2, 23.77], [-13.36, 0.05, 23.77], [-10.94, 1.63, 22.99], [-10.94, 4.77, 23.01], [-13.35, 1.59, 21.21], [-13.35, 4.78, 21.23], [-10.94, 3.2, 20.57], [-10.93, 0.04, 20.48], [-13.48, 3.13, 18.8], [-13.25, 0.1, 18.56], [-10.93, 1.72, 18.08], [-10.93, 4.64, 18.13], [-3.68, 1.63, 31.24], [-3.67, 4.77, 31.0], [-1.25, 3.14, 30.47], [-1.25, 0.11, 30.47], [-3.67, 3.14, 28.7], [-3.68, 0.11, 28.7], [-1.26, 1.63, 27.98], [-1.25, 4.77, 28.01], [-3.68, 1.63, 26.21], [-3.68, 4.77, 26.23], [-1.26, 3.2, 25.45], [-1.26, 0.06, 25.45], [-3.68, 3.2, 23.77], [-3.68, 0.05, 23.77], [-1.25, 1.63, 22.99], [-1.26, 4.77, 23.01], [-3.67, 1.71, 21.28], [-3.68, 4.74, 21.24], [-1.31, 3.2, 20.49], [-1.22, 0.04, 20.56], [-3.66, 3.11, 18.34], [-3.67, 0.21, 18.97], [-1.23, 1.55, 18.05], [-1.31, 4.85, 18.14]], "relaxed_positions_A": [[-10.89, 2.09, 7.16], [-10.89, 0.0, 9.94], [-9.06, 1.12, 12.84], [-10.9, 0.08, 15.6], [-12.71, 5.23, 7.16], [-12.7, 3.15, 9.94], [-10.89, 4.2, 12.91], [-12.74, 3.18, 15.89], [-7.26, 2.09, 7.16], [-7.26, 0.0, 9.94], [-5.4, 1.03, 12.86], [-7.29, 0.02, 15.67], [-9.08, 5.23, 7.16], [-9.07, 3.15, 9.94], [-7.31, 4.21, 12.88], [-9.06, 3.19, 15.91], [-3.63, 2.09, 7.16], [-3.63, 0.0, 9.94], [-1.86, 1.03, 12.86], [-3.64, 6.23, 15.99], [-5.45, 5.23, 7.16], [-5.44, 3.15, 9.94], [-3.63, 4.27, 12.87], [-5.42, 3.13, 15.6], [-14.52, 2.09, 7.16], [-14.52, 0.0, 9.94], [-12.73, 1.12, 12.84], [-14.51, 0.02, 15.69], [-1.81, 5.23, 7.16], [-1.81, 3.15, 9.94], [-14.48, 4.21, 12.88], [-1.85, 3.13, 15.6], [-8.51, 1.62, 31.34], [-8.51, 4.76, 31.09], [-6.09, 3.13, 30.57], [-6.09, 0.1, 30.56], [-8.51, 3.13, 28.79], [-8.51, 0.11, 28.79], [-6.09, 1.62, 28.07], [-6.09, 4.76, 28.1], [-8.51, 1.62, 26.3], [-8.51, 4.77, 26.32], [-6.09, 3.19, 25.54], [-6.09, 0.05, 25.54], [-8.51, 3.19, 23.86], [-8.51, 0.05, 23.86], [-6.09, 1.62, 23.08], [-6.09, 4.77, 23.1], [-8.51, 1.58, 21.32], [-8.52, 4.79, 21.31], [-6.03, 3.2, 20.57], [-6.14, 0.03, 20.6], [-8.42, 3.14, 18.93], [-8.59, 0.09, 18.63], [-6.11, 1.56, 18.15], [-6.06, 4.8, 18.2], [-13.35, 1.62, 31.34], [-13.35, 4.76, 31.09], [-10.93, 3.13, 30.57], [-10.93, 0.1, 30.56], [-13.35, 3.13, 28.79], [-13.35, 0.11, 28.79], [-10.93, 1.62, 28.07], [-10.93, 4.76, 28.1], [-13.35, 1.62, 26.3], [-13.35, 4.77, 26.32], [-10.93, 3.19, 25.54], [-10.93, 0.05, 25.54], [-13.35, 3.19, 23.86], [-13.35, 0.05, 23.86], [-10.93, 1.62, 23.08], [-10.93, 4.77, 23.1], [-13.36, 1.59, 21.31], [-13.35, 4.79, 21.31], [-10.94, 3.21, 20.63], [-10.93, 0.05, 20.56], [-13.45, 3.15, 18.91], [-13.26, 0.09, 18.65], [-10.93, 1.73, 18.17], [-10.93, 4.68, 18.22], [-3.67, 1.62, 31.34], [-3.67, 4.76, 31.09], [-1.25, 3.13, 30.57], [-1.25, 0.1, 30.56], [-3.67, 3.13, 28.79], [-3.67, 0.11, 28.79], [-1.25, 1.62, 28.07], [-1.25, 4.76, 28.1], [-3.67, 1.62, 26.3], [-3.67, 4.77, 26.32], [-1.25, 3.19, 25.54], [-1.25, 0.05, 25.54], [-3.67, 3.19, 23.86], [-3.67, 0.05, 23.86], [-1.25, 1.62, 23.08], [-1.25, 4.77, 23.1], [-3.67, 1.7, 21.35], [-3.67, 4.74, 21.32], [-1.31, 3.2, 20.57], [-1.21, 0.03, 20.61], [-3.66, 3.12, 18.47], [-3.67, 0.17, 19.03], [-1.22, 1.55, 18.15], [-1.28, 4.81, 18.2]], "largest_force_eV_per_A": 0.018}, "run_times": ["structure search with the learned potential PET-MAD and D3 (104 atoms): 105 s on 16 vCPUs (AMD EPYC).", "r²SCAN+rVV10 relaxation of a slab in our DFT code, 2 runs (72 to 104 atoms): 78 to 544 s each on 16 vCPUs (AMD EPYC).", "r²SCAN+rVV10 single point of a slab in our DFT code, 2 runs (72 to 104 atoms): 44 to 259 s each on 16 vCPUs (AMD EPYC).", "r²SCAN+rVV10 relaxation of a slab in our DFT code (32 atoms): 264 s on 16 vCPUs (AMD EPYC).", "r²SCAN+rVV10 single point of a slab in our DFT code (32 atoms): 89 s on 16 vCPUs (AMD EPYC)."]}